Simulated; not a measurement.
{"formula": "Cs2LiAgSe2", "space_group": "Ibam", "property": "effective masses", "method": {"name": "r²SCAN+rVV10 without spin–orbit coupling or phonons, as the bare bands' conductivity masses, averaged over each edge's carriers at 300 K", "program": "The DFT code and BoltzTraP2 26.3.1", "known_error": "In our tests against HSE06 with spin–orbit coupling, r²SCAN's mean masses were 8% off for the electrons of 12 semiconductors and 13% off for the holes of nine, which were mostly too light."}, "notes": ["A carrier's mass is the harmonic mean over directions.", "The distance to the next band is the least at one k-point, among the states within 0.1 eV of the edge.", "Coordinates of k are in the reciprocal axes of the conventional cell.", "The remaining notes are on the crystal's structure and ground state.", "r²SCAN+rVV10 puts Cu's and Ag's filled d levels too high, so such a compound's gap is typically 0.6 to 1.1 eV too narrow, and can close."], "structure": {"cell": {"a": 6.593, "b": 16.086, "c": 6.569}, "sites": [["Cs", "8j", 0.2385, 0.3268, 0], ["Li", "4a", 0, 0, 0.25], ["Ag", "4b", 0.5, 0, 0.25], ["Se", "8j", 0.2363, 0.0885, 0]], "relaxed_in": "r²SCAN+rVV10", "starting_structure": "a calculated one from the Alexandria database"}, "values": {"electron_mass_mₑ": 0.28, "electron_masses_by_direction_mₑ": {"along c": 0.26, "along a": 0.27, "along b": 0.32}, "electron_density_of_states_mass_mₑ": 0.28, "effective_density_of_conduction_states_at_300_K_per_cm3": 3.7e+18, "conduction_bottom_at": "Γ", "distance_to_the_next_conduction_band_eV": 0.02, "hole_mass_mₑ": 1.1, "hole_masses_by_direction_mₑ": {"along c": 0.66, "along a": 1.0, "along b": 6.0}, "hole_density_of_states_mass_mₑ": 1.4, "effective_density_of_valence_states_at_300_K_per_cm3": 4.1e+19, "valence_top_at": "zone-boundary point k = (0, 1, 0)", "distance_to_the_next_valence_band_eV": 0.05}, "ground_state": {"method": "r²SCAN+rVV10", "program": "dft", "energy_above_hull_meV_per_atom": 3, "magnetic_order": "none"}, "run_times": {"this_property": ["r²SCAN+rVV10 single point with band energies, 6 runs (12 atoms, 32 k-points): from 8 s (bands at 32 k-points) to 36 s (bands at 176 k-points) on 16 vCPUs, summing to 2.3 min.", "BoltzTraP2, band interpolation and Boltzmann transport (12 atoms, 5 bands, 609 irreducible k-points): 9 s on 4 vCPUs (AMD EPYC).", "Together these used 37 vCPU-minutes."]}}